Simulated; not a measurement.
{"formula": "TiNb3Mo4", "space_group": "Pmmm", "property": "electric field gradients and quadrupole couplings", "method": {"name": "r²SCAN", "program": "dft", "known_error": "In our tests on 74 crystals, 83 quadrupole couplings of various elements lay typically 10% from the measured ones, and within 25% four times in five, though small ones can be far off."}, "caution": "Some of these results are doubtful; see the notes after them.", "structure": {"cell": {"a": 3.205, "b": 4.536, "c": 9.036}, "sites": [["Ti", "1a", 0, 0, 0], ["Nb", "1c", 0, 0, 0.5], ["Nb", "2r", 0, 0.5, 0.2458], ["Mo", "1f", 0.5, 0.5, 0], ["Mo", "1h", 0.5, 0.5, 0.5], ["Mo", "2s", 0.5, 0, 0.2495]], "relaxed_in": "r²SCAN", "starting_structure": "a calculated one from the Alexandria database"}, "values": {"sites": null}, "ground_state": {"method": "r²SCAN", "program": "dft", "energy_above_hull_meV_per_atom": 27, "magnetic_order": "none"}, "notes_on_the_results": {"notes": ["The gradients are for atoms at rest. Vzz is the tensor's principal value of largest size, in 10²¹ V/m², and η its asymmetry. C_Q is the size of eQVzz/h, for ⁹³Nb, which has spin 9/2 and Q = −320 mb (Stone, IAEA, INDC(NDS)-0833, 2021). A site's number counts its element's sites in the structure's order. None is given as a value, since a gradient at Nb didn't settle.", "At Nb1, Vzz = −1.21 along c and η = 0.29, so ⁹³Nb has C_Q = 9.40 MHz and its highest NQR line at 1.56 MHz. A coarser mesh of k-points changes it by 10%.", "The gradient at Nb2 didn't settle, since its Vzz of about +0.31 changes by 0.08 on a coarser mesh of k-points.", "By Löwdin's projections, Nb1's d orbitals hold 4.29 electrons, and dxy + dx²−y² − (dxz + dyz)/2 − dz² is −0.02, with z along the axis of Vzz. These counts move charge from anions to cations, so they compare only between sites with like neighbours, and to about 0.03 electron. A positive imbalance makes Vzz more positive, but uneven p orbitals, which aren't counted, often outweigh it.", "Vzz at other sites: Ti +0.48, Mo1 −0.48, Mo2 −1.00, Mo3 +0.55. Vzz at Mo1 and Mo3 is unsure, since it changes much with the k-points.", "At another element's site that isn't called unsure, a coarser mesh of k-points may change the gradient by up to a quarter, or by 0.04 × 10²¹ V/m² where it is small."]}, "run_times": {"this_property": ["r²SCAN single point with electric field gradients, 2 runs (8 atoms): 11 s (1,400 k-points) and 26 s (2,964 k-points) on 16 vCPUs (AMD EPYC).", "r²SCAN single point (8 atoms, 640 k-points): 33 s on 4 vCPUs (AMD EPYC).", "Together these used 12 vCPU-minutes."]}}